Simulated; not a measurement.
{"formula": "TiNbSb", "space_group": "I4/mmm", "property": "magnetic moments under pressure", "method": {"name": "r²SCAN, from cells of slightly less and more volume with the shape and atoms relaxed, at 0 K", "program": "dft", "known_error": "In our tests of r²SCAN on three strongly magnetic metals, the net moment's fall with pressure was within 12% of the measured one in two of them, but three times too small in YFe₂, and in 29 crystals whose d ln m/d ln V was 1 or more, another meta-GGA found no magnetic order in half, and typically differed by a factor of two in the rest."}, "notes": ["The values leave out spin–orbit coupling."], "caution": "The crystal's structure or ground state is in some doubt; see the notes after the results.", "structure": {"cell": {"a": 4.049, "c": 14.375}, "sites": [["Ti", "4e", 0, 0, 0.1579], ["Nb", "4c", 0, 0.5, 0], ["Sb", "4e", 0, 0, 0.3528]], "relaxed_in": "r²SCAN", "starting_structure": "a guess, made by putting other elements into a known structure and scaling its cell"}, "values": {"log_moment_slope_with_log_volume": 8.78, "hydrostatic_bulk_modulus_GPa": 108}, "ground_state": {"method": "r²SCAN", "program": "dft", "energy_above_hull_meV_per_atom": 15, "magnetic_order": "antiferromagnetic"}, "notes_on_the_results": {"notes": ["With 2% less and more volume (steps of 0.02 in ln V), and the shape and atoms relaxed, in the same magnetic order, the pressure changes by +2.31 and −2.00 GPa, which is a bulk modulus of 108 GPa. Each 1% of volume changes a by 0.43% and c by 0.14%.", "The integral of the spin density's size, which is 0.29 μB per atom, changes by −16.98% when squeezed and by +18.15% when stretched, so d ln m/d ln V is 8.78.", "The remaining notes are on the crystal's structure and ground state.", "Only some starts reach its moments, and DFT often gives such a metal moments that the real one lacks, so this one's may not be real."]}, "run_times": {"this_property": ["r²SCAN relaxation in a fixed cell, 8 runs (12 atoms, 420 k-points, spin-polarised): from 30 s (4 steps) to 1.7 min (3 steps) on 16 vCPUs, summing to 9.4 min."]}}